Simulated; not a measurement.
{"formula": "CsNaPtSb2", "space_group": "Cmcm", "property": "Bader charges", "method": {"name": "r²SCAN+rVV10, with Bader's analysis of the density", "program": "our DFT code", "known_error": "In our tests on over 100 crystals, our DFT code's and VASP's mean charges of an element differed by 0.01 e in the median, and by about 0.3 e at most, in perchlorates, where our DFT code's match a calculation with all the electrons."}, "notes": ["A Bader charge is not an oxidation state: in a salt it's usually smaller, and in an alloy it also counts how the atoms share the space.", "Our own script averages the atoms' charges, and gives any maximum of the density on a bond between two like atoms of a non-metal or metalloid to those atoms.", "The values leave out spin–orbit coupling.", "The remaining notes are on the crystal's structure and ground state.", "Without spin–orbit coupling, a narrow gap in r²SCAN+rVV10 of a compound of Sb, Te, Hg or Tl can be too wide as well as too narrow."], "values": {"mean_charges_e": {"Cs": 0.69, "Na": 0.83, "Pt": -0.89, "Sb": -0.32}, "mean_basin_volumes_Å3": {"Cs": 36.9, "Na": 10.9, "Pt": 27.7, "Sb": 40.4}}, "structure": {"cell": {"a": 7.33, "b": 13.409, "c": 6.36}, "sites": [["Cs", "4c", 0, 0.3965, 0.25], ["Na", "4c", 0, 0.813, 0.25], ["Pt", "4a", 0, 0, 0], ["Sb", "8g", 0.1908, 0.1212, 0.25]], "relaxed_in": "r²SCAN+rVV10", "starting_structure": "a calculated one, made by putting other elements into a structure from the Materials Project or the Crystallography Open Database and relaxing it with the learned potential PET-OMat"}, "ground_state": {"method": "r²SCAN+rVV10", "program": "our DFT code", "energy_above_hull_meV_per_atom": 36, "magnetic_order": "none"}, "run_times": {"this_property": ["Our DFT code, r²SCAN+rVV10 single point with Bader charges (10 atoms, 120 k-points): 59 s on 4 vCPUs (Intel Xeon)."]}}